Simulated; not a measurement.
{"material": "amorphous Al₀.₇Ca₀.₃O₁.₃₅ on SiGe₃", "family": "amorphous insulators on silicon, germanium and other cubic channels", "design": {"channel": "SiGe3", "host": "Al", "guest": "Ca", "share": 0.3, "nitrogen": 0}, "what": "one cell of amorphous Al₀.₇Ca₀.₃O₁.₃₅", "formula": "Al36Ca15O69", "method": "Quenched from the melt with the learned potential PET-MAD, which also gave the vibrations, and relaxed with its cell in r²SCAN (our DFT code). The gap with vibrations is from one snapshot, so its difference from the gap at rest is noisy. A gap is at Γ. It passes over one filled level for every 20 anions, and up to as many empty ones that are spread over fewer than ten atoms. Our DFT code is version 0.2.0, and VASP is version 6.6.1, in our patched build r10. PET-MAD gives forces in two ways, as the gradient of its energy and by a quicker direct prediction, which needn't agree with it. This cell was quenched with the gradient, and the glasses in the method's own check against measurements with the direct forces. The optical permittivity is from r²SCAN in VASP.", "check_against_measurements": {"summary": "This method failed its check, against internal photoemission from one group on 12 channels and photoemission from seven groups on silicon. Between channels, a change in the insulator's conduction edge over the channel's valence edge was 0.68 eV off (root mean square), where 0.5 was allowed and predicting no change gives 0.70. A change of insulator was 0.69 eV off for electrons, against 0.64, and 0.87 for holes, against 0.92. Without silica, both were about twice as far off as predicting no change. Against internal photoemission, the conduction edges of insulators other than silica lay 0.5 eV too low on silicon, on average, and 0.5 eV too high on germanium. Barriers for holes were 0.7 eV too high on average, and Al₂O₃'s and HfO₂'s on silicon 0.9 to 2.3 eV too high. Nine of the alloy channels weren't compared, SiGe among them. The channel's gap, which the barrier for electrons subtracts, is unchecked, as are the density, the permittivity and the bonds.", "properties": {}}, "caveats": ["By our own rule, a cell is partly crystallised if its cations' strongest Bragg peak is over half a perfect crystal's. Glassy ones have 0.15 to 0.4 of it, and some lie between.", "The hybrid's gaps of these glasses can miss those of real films by about 2 eV either way. Silica's is 9.9 eV against a measured 8.9 (Afanas'ev and Stesmans, 2000)."], "quench_ps": 14.1, "partly_crystallised": false, "density_g_cm3": 2.919, "optical_permittivity_zz": 2.772, "gap_ev": {"r2scan": 4.174, "hse06": 5.202, "dielectric_dependent_pbe0": 7.01, "dielectric_dependent_pbe0_with_vibrations": 6.787}, "cations": {"Al": {"anions_around": 4.194, "median_bond_angstrom": 1.773}, "Ca": {"anions_around": 6.267, "median_bond_angstrom": 2.422}}, "largest_force_left_ev_angstrom": 0.042, "structure_from_learned_potential": {"lattice_angstrom": [[11.552, 0.0, 0.0], [0.0, 11.552, 0.0], [0.0, 0.0, 11.552]], "sites_fractional": [["O", 0.1254, 0.6759, 0.4641], ["O", 0.1719, 0.1194, 0.6278], ["Ca", 0.4557, 0.516, 0.3036], ["O", 0.9409, 0.5548, 0.6173], ["O", 0.1499, 0.3576, 0.6951], ["Al", 0.7518, 0.9265, 0.3725], ["Al", 0.717, 0.6194, 0.1497], ["O", 0.213, 0.1168, 0.0124], ["O", 0.3289, 0.0857, 0.247], ["Ca", 0.0354, 0.8317, 0.5529], ["O", 0.2563, 0.8578, 0.0208], ["O", 0.3651, 0.6476, 0.0765], ["Al", 0.7004, 0.8611, 0.5857], ["O", 0.1016, 0.3077, 0.9407], ["Al", 0.8594, 0.261, 0.8223], ["O", 0.2075, 0.5036, 0.2938], ["Al", 0.8808, 0.8294, 0.7735], ["O", 0.8675, 0.3307, 0.9635], ["O", 0.5544, 0.3216, 0.871], ["Al", 0.2474, 0.9896, 0.6695], ["Al", 0.7853, 0.3365, 0.0917], ["Ca", 0.8453, 0.272, 0.3954], ["Al", 0.49, 0.5884, 0.021], ["Al", 0.5203, 0.331, 0.0211], ["Al", 0.9715, 0.7328, 0.1333], ["O", 0.2078, 0.9419, 0.8103], ["O", 0.9829, 0.1886, 0.7733], ["O", 0.8221, 0.3785, 0.7413], ["Al", 0.15, 0.3632, 0.3256], ["O", 0.8861, 0.8401, 0.402], ["Ca", 0.0598, 0.0524, 0.885], ["O", 0.8411, 0.8742, 0.637], ["O", 0.4324, 0.8229, 0.8338], ["Al", 0.5238, 0.9565, 0.7843], ["O", 0.4973, 0.459, 0.0932], ["Al", 0.9264, 0.6143, 0.7594], ["Ca", 0.6329, 0.8866, 0.0969], ["O", 0.9996, 0.8779, 0.1711], ["O", 0.2215, 0.8825, 0.5679], ["O", 0.8167, 0.2248, 0.1941], ["Al", 0.0663, 0.2343, 0.6507], ["Al", 0.6193, 0.2163, 0.7638], ["Al", 0.5337, 0.4388, 0.762], ["Al", 0.994, 0.421, 0.9533], ["O", 0.1071, 0.9752, 0.358], ["Ca", 0.1483, 0.7283, 0.8752], ["O", 0.0139, 0.1236, 0.1022], ["O", 0.6465, 0.614, 0.2854], ["O", 0.5993, 0.3266, 0.6618], ["O", 0.7728, 0.4399, 0.5016], ["Al", 0.9506, 0.4833, 0.2142], ["O", 0.8939, 0.9484, 0.865], ["Al", 0.3459, 0.2277, 0.1968], ["Al", 0.1204, 0.2274, 0.0709], ["Ca", 0.2034, 0.5335, 0.0871], ["O", 0.6441, 0.2797, 0.0899], ["O", 0.3069, 0.2368, 0.8215], ["O", 0.6895, 0.7417, 0.4902], ["O", 0.8025, 0.4757, 0.1584], ["O", 0.6544, 0.2374, 0.3549], ["Al", 0.5186, 0.281, 0.4072], ["Al", 0.3421, 0.5466, 0.8031], ["O", 0.3882, 0.4392, 0.7085], ["Al", 0.1358, 0.6363, 0.3211], ["O", 0.5842, 0.8488, 0.6785], ["O", 0.2159, 0.7394, 0.2412], ["O", 0.4006, 0.9863, 0.6586], ["O", 0.2676, 0.6516, 0.7285], ["O", 0.9946, 0.3864, 0.322], ["O", 0.4173, 0.8684, 0.1993], ["Al", 0.319, 0.776, 0.1338], ["O", 0.4225, 0.0329, 0.903], ["O", 0.8528, 0.0266, 0.2952], ["O", 0.9893, 0.6252, 0.262], ["Al", 0.6559, 0.186, 0.2136], ["Al", 0.4559, 0.9952, 0.2741], ["O", 0.6702, 0.9836, 0.4938], ["O", 0.451, 0.6983, 0.4122], ["Al", 0.8766, 0.0873, 0.1529], ["O", 0.4367, 0.9693, 0.4245], ["O", 0.4038, 0.2384, 0.0528], ["O", 0.1981, 0.2847, 0.1913], ["O", 0.4333, 0.3094, 0.2842], ["Ca", 0.8393, 0.6362, 0.4376], ["Al", 0.9742, 0.9251, 0.3116], ["Al", 0.2082, 0.3493, 0.8364], ["O", 0.5275, 0.4235, 0.46], ["Ca", 0.6192, 0.7088, 0.8217], ["Al", 0.3303, 0.911, 0.9006], ["Al", 0.5931, 0.7327, 0.3705], ["Al", 0.6327, 0.4463, 0.5659], ["O", 0.5757, 0.0864, 0.7017], ["O", 0.6474, 0.8544, 0.2904], ["O", 0.2067, 0.2908, 0.4433], ["Ca", 0.1456, 0.5453, 0.6093], ["Al", 0.7634, 0.0185, 0.9066], ["O", 0.823, 0.7204, 0.1254], ["O", 0.7452, 0.1611, 0.8402], ["Al", 0.5111, 0.0415, 0.5497], ["O", 0.9593, 0.2922, 0.5579], ["O", 0.6086, 0.5467, 0.6797], ["O", 0.0293, 0.4384, 0.0971], ["Ca", 0.2432, 0.0981, 0.4312], ["O", 0.457, 0.18, 0.5026], ["Al", 0.8798, 0.4128, 0.6091], ["Ca", 0.301, 0.8206, 0.3986], ["O", 0.0116, 0.7492, 0.7412], ["O", 0.777, 0.0326, 0.0571], ["O", 0.6423, 0.9306, 0.8891], ["Ca", 0.1711, 0.9814, 0.1599], ["O", 0.4815, 0.5599, 0.87], ["O", 0.0044, 0.5259, 0.8506], ["Al", 0.3426, 0.1544, 0.9398], ["Ca", 0.3319, 0.2803, 0.618], ["Ca", 0.4007, 0.7744, 0.638], ["O", 0.6168, 0.6669, 0.0408], ["O", 0.8098, 0.6979, 0.8088], ["O", 0.2502, 0.4805, 0.9027], ["O", 0.0742, 0.6766, 0.0409], ["O", 0.5716, 0.0637, 0.2034]]}, "structure_after_r2scan": {"lattice_angstrom": [[11.338, 0.205, 0.219], [0.205, 11.436, 0.021], [0.219, 0.021, 11.749]], "sites_fractional": [["O", 0.0999, 0.6766, 0.4602], ["O", 0.1761, 0.12, 0.6285], ["Ca", 0.4471, 0.5233, 0.3127], ["O", 0.9397, 0.5459, 0.6181], ["O", 0.1468, 0.3603, 0.6949], ["Al", 0.7438, 0.9352, 0.368], ["Al", 0.7158, 0.6204, 0.1479], ["O", 0.2116, 0.1247, 0.0181], ["O", 0.3354, 0.0806, 0.2521], ["Ca", 0.036, 0.851, 0.5431], ["O", 0.2496, 0.8682, 0.026], ["O", 0.3609, 0.66, 0.0602], ["Al", 0.7046, 0.8524, 0.5801], ["O", 0.1025, 0.307, 0.9374], ["Al", 0.8555, 0.2701, 0.8268], ["O", 0.2147, 0.5063, 0.2962], ["Al", 0.8847, 0.823, 0.7646], ["O", 0.8635, 0.3392, 0.9651], ["O", 0.5547, 0.3204, 0.8659], ["Al", 0.2482, 0.9851, 0.6714], ["Al", 0.7804, 0.3464, 0.0936], ["Ca", 0.8511, 0.2643, 0.396], ["Al", 0.4845, 0.581, 0.0159], ["Al", 0.5121, 0.3299, 0.0127], ["Al", 0.9669, 0.7334, 0.138], ["O", 0.2046, 0.941, 0.8114], ["O", 0.9833, 0.1916, 0.7812], ["O", 0.8178, 0.3872, 0.7437], ["Al", 0.1598, 0.3643, 0.3277], ["O", 0.8793, 0.8468, 0.3974], ["Ca", 0.0592, 0.057, 0.8991], ["O", 0.8463, 0.8621, 0.6284], ["O", 0.4361, 0.8161, 0.8348], ["Al", 0.5262, 0.9528, 0.7855], ["O", 0.4465, 0.4513, 0.0817], ["Al", 0.9213, 0.6032, 0.7583], ["Ca", 0.659, 0.8949, 0.0954], ["O", 0.0048, 0.8762, 0.1729], ["O", 0.2245, 0.8809, 0.568], ["O", 0.8048, 0.2369, 0.1953], ["Al", 0.0655, 0.234, 0.6577], ["Al", 0.6189, 0.2132, 0.7586], ["Al", 0.5339, 0.4371, 0.7577], ["Al", 0.9954, 0.4236, 0.9598], ["O", 0.1, 0.9775, 0.3648], ["Ca", 0.1356, 0.7148, 0.8802], ["O", 0.0144, 0.1379, 0.1188], ["O", 0.6259, 0.6183, 0.2728], ["O", 0.6014, 0.3243, 0.6559], ["O", 0.7732, 0.4375, 0.4994], ["Al", 0.9556, 0.4787, 0.2169], ["O", 0.902, 0.9442, 0.8501], ["Al", 0.359, 0.2178, 0.1942], ["Al", 0.1176, 0.2455, 0.0786], ["Ca", 0.224, 0.5203, 0.0893], ["O", 0.6354, 0.3036, 0.0937], ["O", 0.3111, 0.2389, 0.8225], ["O", 0.6903, 0.7355, 0.4831], ["O", 0.8093, 0.4836, 0.1585], ["O", 0.6614, 0.2302, 0.3692], ["Al", 0.5202, 0.2753, 0.4159], ["Al", 0.341, 0.5504, 0.8026], ["O", 0.3855, 0.4392, 0.7095], ["Al", 0.1318, 0.639, 0.3198], ["O", 0.593, 0.8429, 0.6817], ["O", 0.2171, 0.7402, 0.2451], ["O", 0.4038, 0.9785, 0.6586], ["O", 0.2692, 0.6591, 0.7297], ["O", 0.0014, 0.3856, 0.3262], ["O", 0.4162, 0.864, 0.2036], ["Al", 0.3158, 0.7823, 0.133], ["O", 0.4189, 0.0264, 0.8968], ["O", 0.8456, 0.0314, 0.2883], ["O", 0.9846, 0.6234, 0.2624], ["Al", 0.6282, 0.2113, 0.2241], ["Al", 0.4722, 0.9848, 0.2766], ["O", 0.6675, 0.981, 0.4973], ["O", 0.4478, 0.6972, 0.4244], ["Al", 0.8694, 0.101, 0.152], ["O", 0.4394, 0.9675, 0.4258], ["O", 0.4142, 0.2211, 0.0497], ["O", 0.2132, 0.2897, 0.1924], ["O", 0.4695, 0.284, 0.2717], ["Ca", 0.8669, 0.6427, 0.4529], ["Al", 0.9712, 0.9296, 0.3083], ["Al", 0.2068, 0.3536, 0.8325], ["O", 0.5177, 0.4215, 0.4601], ["Ca", 0.6162, 0.7017, 0.8217], ["Al", 0.3264, 0.9053, 0.8998], ["Al", 0.59, 0.733, 0.371], ["Al", 0.6274, 0.447, 0.559], ["O", 0.5763, 0.0831, 0.7017], ["O", 0.6326, 0.8652, 0.2952], ["O", 0.2258, 0.2935, 0.4382], ["Ca", 0.1428, 0.5643, 0.6164], ["Al", 0.77, 0.0201, 0.8976], ["O", 0.8123, 0.7345, 0.1292], ["O", 0.7459, 0.1638, 0.8356], ["Al", 0.5122, 0.036, 0.5516], ["O", 0.9586, 0.2824, 0.561], ["O", 0.6004, 0.5483, 0.6709], ["O", 0.0374, 0.4156, 0.1032], ["Ca", 0.2501, 0.0973, 0.4349], ["O", 0.4541, 0.1758, 0.5069], ["Al", 0.8752, 0.4076, 0.6077], ["Ca", 0.3014, 0.8264, 0.3951], ["O", 0.0155, 0.7327, 0.7316], ["O", 0.7959, 0.0384, 0.0433], ["O", 0.6474, 0.9329, 0.8904], ["Ca", 0.1731, 0.9963, 0.165], ["O", 0.4811, 0.5541, 0.8671], ["O", 0.0011, 0.5268, 0.8564], ["Al", 0.3416, 0.1523, 0.9385], ["Ca", 0.3305, 0.2823, 0.6198], ["Ca", 0.4107, 0.7677, 0.6335], ["O", 0.6234, 0.6349, 0.0316], ["O", 0.8076, 0.6977, 0.8072], ["O", 0.2416, 0.4869, 0.8987], ["O", 0.0689, 0.6604, 0.0491], ["O", 0.5812, 0.0687, 0.2028]]}, "run_times": ["r²SCAN and HSE06 on the channel's crystal in our DFT code (8 atoms): 227 s on 16 vCPUs (AMD EPYC).", "melt and quench of the insulator on the channel with PET-MAD, 10 runs (245 atoms): 531 to 1,505 s each on 16 vCPUs (AMD EPYC, Intel Xeon).", "r²SCAN relaxation of the stack in our DFT code, 10 runs (245 atoms): 160 to 1,078 s each on 16 vCPUs (AMD EPYC, Intel Xeon).", "melt, quench and vibrations of the glass with PET-MAD, on its energy's gradient, 6 runs (120 atoms): 6,533 to 6,883 s each on 4 vCPUs (AMD EPYC).", "r²SCAN relaxation of the glass in our DFT code, 6 runs (120 atoms): 130 to 275 s each on 16 vCPUs (AMD EPYC, Intel Xeon).", "levels of the glass in our DFT code, once with HSE06 and twice with dielectric-dependent PBE0, 6 runs (120 atoms): 269 to 427 s each on 16 vCPUs (AMD EPYC, Intel Xeon)."]}